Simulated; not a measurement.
{"title": "Ligand's swap with surface hydrogen, on Si(100)-(2×1), with one H on each dimer atom: CoCp₂ swaps Cp for the hydrogen of Si–H", "sort": "ligand's swap with surface hydrogen", "process": "Steps of this sort occur in area-selective deposition. These molecules and this surface are one of many combinations that were calculated for comparison, and need not be a working process.", "equation": "Si–H* + CoCp₂ → Si–C₅H₅* + CoH(C₅H₅)", "notation": "A star marks what is bound to the surface. Cp is cyclopentadienyl.", "surface": "Si(100)-(2×1), with one H on each dimer atom", "molecules": ["CoCp₂, bis(cyclopentadienyl)cobalt"], "series": [{"series": "on Si(100)-(2×1), with one H on each dimer atom: M(C₅H₅)₂ swaps Cp for the hydrogen of Si–H", "what_changes": "the central atom M", "here": "Co"}], "method": {"slab": "The slab was cut from the bulk crystal, with 7 atomic layers and an H-capped back. The lowest 2 layers and their H are held. The cell has r²SCAN+rVV10's own lattice constants. This is the flat monohydride, whereas a wafer that was last cleaned in HF is rougher and richer in H. For this record DFT relaxed all but the 32 held atoms of the slab's 80 (Si₅₆H₂₄), in a periodic cell of 10.87 by 10.87 Å at 90° (1.18 nm²) that is 30 Å high.", "dft": "Plane-wave PAW DFT in our DFT code, with a cutoff of 510 eV (around which the plane waves fade out), a 2×2 mesh of k-points shifted from Γ by 0.5 and 0.5 of a step, Gaussian smearing of 0.01 eV and a dipole correction. Each gas is one molecule in a box, at the same cutoff. Structures were converged on r²SCAN+rVV10's own forces, to 0.03 eV/Å unless a doubt says otherwise, by our optimiser, in which a learned potential only chooses the next point. Each energy is then a single point with a search for lower electronic states, magnetic ones included. The values in HSE06-D3(BJ), rev-vdW-DF2, RPBE and ωB97M-V are such single points on r²SCAN+rVV10's structures, and not those methods' own minima or saddles. RPBE has no dispersion term, so can put a state that dispersion binds, as it does a large adsorbed molecule, far too high.", "search": "Paths were searched with the potential PET-MAD (PET-MAD-S 1.6, learned from r²SCAN without spin), with D3(BJ) added. From 2 choices of reacting atoms it relaxed 224 poses with the bonds half made, tried to climb from 35 of them to saddles, and drove the bonds from 20 other starts, and found 17 paths, repeats included. A second learned potential made 160 further searches for saddles and relaxed 200 poses of the adsorbed gas. 5 of the lowest paths were then tried in DFT. The record gives one that runs downhill from the gas if there is one, and otherwise the lowest, preferring those without side reactions. Each saddle has a negative curvature in DFT, and was followed down on both sides. A lower path, or another reaction altogether, may exist. Any barrier between the gas and the path's start wasn't searched for in DFT.", "clusters": "A value “on a cluster” is the slab's in HSE06-D3(BJ), plus the named method's less HSE06-D3(BJ)'s on C10H20CoSi4, which is cut from each structure around the reacting atoms, with H on its 8 cut bonds. A gas is its own cluster. Those runs are our DFT code's, all-electron and scalar-relativistic, with the functionals in x2c-TZVPPall with added diffuse functions, and with no counterpoise correction. Whatever the cluster leaves out, such as most of a molecule's binding by dispersion, stays the hybrid's.", "zero_point_terms": "They are harmonic, from the vibrations of 13 atoms at and around the reacting bonds, with all the others held. Each is for r²SCAN+rVV10's own states, and needn't suit a method whose value is between others. None is given for a value whose free molecule isn't wholly among those atoms."}, "known_errors": ["This sort of step hasn't been checked against measurements. Where 17 of our saddles' energies from the gas were set against experiments, mostly for small molecules on silicon and metals, r²SCAN+rVV10 was off by 0.38 eV on average (70% of their mean size), and too low in 16. On the same structures the error was 0.30 eV (55%) in rev-vdW-DF2, 0.28 eV (51%) in RPBE.", "In 97 random steps of this kind, searched with one potential, a second search with twice the tries found a path more than 0.1 eV lower, or one with no barrier, in 16, where barriers averaged 0.9 eV. Three slower ones hadn't ended, and neither search can find a mechanism that wasn't among its routes.", "On our structures, mostly of non-metals, VASP's single points repeated 133 of r²SCAN+rVV10's barriers to 0.008 eV on average (1% of their mean size), and 159 reaction energies to 0.012 eV (1%). A finer k-mesh moved such values by under 0.01 eV on average (under 1%), and by 0.17 eV at most.", "Energies are electronic ones, extrapolated to no smearing, with no zero-point, thermal or entropy terms and no spin–orbit coupling. They hold for this slab and coverage, and the slab's size wasn't varied for this case."], "doubts": ["Some of these results are doubtful; see the notes after them."], "reacting_bonds": {"site_and_mechanism": "at a SiH bonded to three Si", "bonds_to_form": ["Si55–C82", "Co81–H79"], "bonds_to_break": ["Si55–H79"], "bonds_free_to_break_or_stay": ["Co81–C82"]}, "outcome": "Two saddles were found on the path. The path's largest rise is from the adsorbed complex to the products apart.", "values": [{"quantity": "barrier", "definition": "The energy of saddle 1 less that of the adsorbed complex. It's the path's largest rise from a minimum to a later saddle. The path itself starts 0.04 eV above the latter, and no barrier between those two was calculated. In HSE06-D3(BJ), another of the path's saddles or minima gives a larger value, which is the one given.", "eV": {"r²SCAN+rVV10": 1.37, "HSE06-D3(BJ)": 1.35, "rev-vdW-DF2": 1.39, "RPBE": 1.97, "ωB97M-V on a cluster": null}, "agreement": "The slab's 3 methods with dispersion span 0.04 eV, or 3% of r²SCAN+rVV10's value.", "zero_point_term_to_add_eV": {"r²SCAN+rVV10": -0.02}}, {"quantity": "saddle's energy from the gas", "definition": "The energy of saddle 1 less that of the reactants apart. It's negative where the saddle lies below the gas's level. In HSE06-D3(BJ), another of the path's saddles or minima gives a larger value, which is the one given.", "eV": {"r²SCAN+rVV10": 0.84, "HSE06-D3(BJ)": 0.75, "rev-vdW-DF2": 0.82, "RPBE": 2.25, "ωB97M-V on a cluster": null}, "agreement": "The slab's 3 methods with dispersion agree on the sign, and span 0.09 eV, or 11% of r²SCAN+rVV10's value. RPBE, without dispersion, has the same sign as r²SCAN+rVV10."}, {"quantity": "reverse barrier, out of an earlier well", "definition": "The energy of saddle 1 less that of intermediate 2. It's the largest such rise on the way back from the path's end. In HSE06-D3(BJ) and RPBE, another of the path's saddles or minima gives a larger value, which is the one given. Intermediate 2 comes before the step's own change is complete, and from the path's end back to it the largest rise is only 0.24 eV in r²SCAN+rVV10.", "eV": {"r²SCAN+rVV10": 0.44, "HSE06-D3(BJ)": 0.25, "rev-vdW-DF2": 0.5, "RPBE": 0.81, "ωB97M-V on a cluster": null}, "agreement": "The slab's 3 methods with dispersion span 0.25 eV, or 57% of r²SCAN+rVV10's value.", "zero_point_term_to_add_eV": {"r²SCAN+rVV10": -0.03}}, {"quantity": "largest rise", "definition": "Each method's own largest rise from one state to a later one, between the reactants and the products, among the states that it calculated. In r²SCAN+rVV10 it's from the adsorbed complex to the products apart.", "eV": {"r²SCAN+rVV10": 2.4, "HSE06-D3(BJ)": 1.79, "rev-vdW-DF2": 2.89, "RPBE": 2.28, "ωB97M-V on a cluster": null}, "agreement": "The slab's 3 methods with dispersion span 1.10 eV, or 46% of r²SCAN+rVV10's value."}, {"quantity": "adsorption energy", "definition": "The energy of the adsorbed complex less that of the reactants apart. It's negative where the gas binds, before it reacts. Only places near the reacting sites were searched.", "eV": {"r²SCAN+rVV10": -0.53, "HSE06-D3(BJ)": -0.6, "rev-vdW-DF2": -0.56, "RPBE": 0.27, "ωB97M-V on a cluster": -0.57}, "agreement": "The slab's 3 methods with dispersion agree on the sign, and span 0.07 eV, or 13% of r²SCAN+rVV10's value. RPBE, without dispersion, has the opposite sign to r²SCAN+rVV10."}, {"quantity": "reaction energy", "definition": "The energy of the products apart less that of the reactants apart. It's negative where the step releases energy. The surface after was relaxed from this path's end, and may not be in its lowest form.", "eV": {"r²SCAN+rVV10": 1.87, "HSE06-D3(BJ)": 1.2, "rev-vdW-DF2": 2.32, "RPBE": 2.28, "ωB97M-V on a cluster": null}, "agreement": "The slab's 3 methods with dispersion agree on the sign, and span 1.12 eV, or 60% of r²SCAN+rVV10's value. RPBE, without dispersion, has the same sign as r²SCAN+rVV10."}, {"quantity": "reaction energy to the lowest product found", "definition": "The same equation's energy, to the lowest product of a separate search over sites and conformers, which a learned potential proposed and DFT relaxed. No path to that product was calculated. This case's series take this value. Its route or site, before it relaxed: at a SiH bonded to three Si. In it Si55 is bonded to C92, Si42, Si47 and Si54; C92 is bonded to H97, C96, C93 and Si55. It's the lower of the two in r²SCAN+rVV10, but in RPBE the product of the plain reaction energy lies lower.", "eV": {"r²SCAN+rVV10": 1.79, "HSE06-D3(BJ)": 1.11, "rev-vdW-DF2": 2.25, "RPBE": 2.34}, "agreement": "The slab's 3 methods with dispersion agree on the sign, and span 1.14 eV, or 64% of r²SCAN+rVV10's value. RPBE, without dispersion, has the same sign as r²SCAN+rVV10."}, {"quantity": "reaction energy before anything leaves", "definition": "The energy of the path's end less that of the reactants apart.", "eV": {"r²SCAN+rVV10": 0.51, "HSE06-D3(BJ)": 0.5, "rev-vdW-DF2": 0.51, "RPBE": 1.44, "ωB97M-V on a cluster": 0.65}, "agreement": "The slab's 3 methods with dispersion agree on the sign, and span 0.01 eV, or 2% of r²SCAN+rVV10's value. RPBE, without dispersion, has the same sign as r²SCAN+rVV10."}, {"quantity": "desorption energy of what leaves", "definition": "The energy of the products apart less that of the path's end. It includes the surface's relaxation afterwards, and no barrier to it was searched for.", "eV": {"r²SCAN+rVV10": 1.36, "HSE06-D3(BJ)": 0.7, "rev-vdW-DF2": 1.81, "RPBE": 0.84, "ωB97M-V on a cluster": null}, "agreement": "The slab's 3 methods with dispersion agree on the sign, and span 1.11 eV, or 82% of r²SCAN+rVV10's value. RPBE, without dispersion, has the same sign as r²SCAN+rVV10."}], "notes": ["Where two minima follow each other on the path, the saddle between them wasn't located. They can differ in conformation or in bonding.", "No rate is given, since the barrier or the vibrations that were calculated don't support one.", "In HSE06-D3(BJ) the atoms' moments differ much from r²SCAN+rVV10's in saddle 1.", "ωB97M-V on a cluster gave no energy for saddle 1 and the leaving gas. A closed shell or a doublet on the cluster can't stand for the slab's spin."], "states": {"about": "All of these are r²SCAN+rVV10's, unless a key names another method. An atom's number is its place in the cell, and a bonded neighbour is any atom within about 1.3 times the sum of the covalent radii, which at a saddle can be a mere contact. Energies count from the surface before the step, with any arriving gas far away. An imaginary wavenumber is from DFT's curvature along a direction that the optimiser's model gave, so its size is a lower limit. Stiff vibrations are the harmonic ones above 1300 cm⁻¹, of the atoms around the reacting bonds alone. Bader's charges are left out where their basins were doubtful, and on a slab with covalent bonds between like atoms, where their signs can mislead. Löwdin's are on another scale, and are too positive by the electrons that their orbitals miss, as their mean shows. Atoms' moments are Hirshfeld's. A slab's gap and edges are those of the whole thin slab at its k-points, surface states and underside included, so they aren't the material's own. Those points omit Γ, so they can overstate even the slab's gap, and serve only to compare states. Where a molecule has no bound empty level, its LUMO is a state of its box. The dipole is the whole cell's, and is positive where its positive end is on top.", "in_order": [{"state": "the surface before the step", "is": "a minimum", "lengths_Å": {"Si55–H79": 1.49}, "stiff_vibrations_per_cm": [2154, 2161], "bonded_neighbours_Å": {"Si55": "H79 1.49, Si42 2.36, Si47 2.36, Si54 2.41", "H79": "Si55 1.49"}, "loewdin_charges_e": {"Si55": 0.15, "H79": -0.04, "mean of all atoms": 0.04}, "gap_eV": {"r²SCAN+rVV10": 1.69, "HSE06-D3(BJ)": 2.12}, "band_edges_from_the_vacuum_eV": {"r²SCAN+rVV10": {"highest_filled": -5.24, "lowest_empty": -3.56}, "HSE06-D3(BJ)": {"highest_filled": -5.49, "lowest_empty": -3.37}}, "dipole_e_Å": 0.04}, {"state": "the arriving gas", "is": "a molecule of CoC₁₀H₁₀", "lengths_Å": {"Co81–C82": 2.12}, "stiff_vibrations_per_cm": [1372, 1406, 3211, 3218, 3237], "bonded_neighbours_Å": {"Co81": "10 C at 2.06 to 2.12", "C82": "H87 1.08, C86 1.41, C83 1.43, Co81 2.12"}, "loewdin_charges_e": {"Co81": 0.96, "C82": -0.23, "mean of all atoms": 0.04}, "moments_muB": {"molecule": 1.0, "Co81": 0.81}, "homo_lumo_gap_eV": {"r²SCAN+rVV10": 0.87, "HSE06-D3(BJ)": 2.43}}, {"state": "the adsorbed complex", "is": "a minimum off the path, the lowest that was found with the gas whole, which may lie at another site", "energy_eV": -0.53, "lengths_Å": {"Co81–C82": 2.1, "H98–H79": 2.47, "H88–H79": 2.48}, "stiff_vibrations_per_cm": [1365, 1410, 2146, 2179, 3205, 3218, 3227], "bonded_neighbours_Å": {"H79": "Si55 1.49", "Co81": "10 C at 2.05 to 2.11", "C82": "H87 1.08, C86 1.41, C83 1.44, Co81 2.10", "H88": "C83 1.08", "H98": "C93 1.08"}, "loewdin_charges_e": {"H79": -0.07, "Co81": 0.96, "C82": -0.21, "H88": 0.21, "H98": 0.21, "mean of all atoms": 0.04}, "moments_muB": {"cell": 1.0, "Co81": 0.71}, "gap_eV": {"r²SCAN+rVV10": 0.01, "HSE06-D3(BJ)": 0.61}, "dipole_e_Å": 0.44}, {"state": "the path's start", "is": "a minimum", "energy_eV": -0.49, "lengths_Å": {"Si55–C82": 5.32, "Co81–H79": 3.4, "Si55–H79": 1.49, "Co81–C82": 2.1}}, {"state": "saddle 1", "is": "a saddle", "energy_eV": 0.84, "lengths_Å": {"Si55–C82": 3.49, "Co81–H79": 1.78, "Si55–H79": 1.53, "Co81–C82": 2.52}, "angles_deg": {"H79–Si55–C82": 58, "Co81–C82–Si55": 60, "Si55–H79–Co81": 140, "C82–Co81–H79": 86}, "imaginary_wavenumber_per_cm": 79, "stiff_vibrations_per_cm": [1374, 1406, 1869, 2162, 3191, 3201, 3218], "bonded_neighbours_Å": {"Si55": "H79 1.53, Si42 2.37, Si47 2.38, Si54 2.39", "H79": "Si55 1.53, Co81 1.78", "Co81": "H79 1.78, C94 2.03, C86 2.06, C93 2.10, C95 2.11, C96 2.13, C85 2.13, C92 2.15", "C82": "H87 1.08, C83 1.41, C86 1.41"}, "loewdin_charges_e": {"Si55": 0.19, "H79": -0.13, "Co81": 0.97, "C82": -0.22, "mean of all atoms": 0.04}, "moments_muB": {"cell": 1.0, "Co81": 0.86}, "gap_eV": {"r²SCAN+rVV10": 0.75, "HSE06-D3(BJ)": 1.67}, "dipole_e_Å": 0.32, "other_bonds_since_the_reactants": "Co81–C83 and Co81–C84 parted"}, {"state": "intermediate 1", "is": "a minimum", "energy_eV": 0.41, "lengths_Å": {"Si55–C82": 3.11, "Co81–H79": 1.52, "Si55–H79": 1.79, "Co81–C82": 2.06}, "other_bonds_since_the_reactants": "Si55–Co81 formed, and Co81–C83, Co81–C84 and Co81–C85 parted"}, {"state": "intermediate 2", "is": "a minimum", "energy_eV": 0.41, "lengths_Å": {"Si55–C82": 2.82, "Co81–H79": 1.52, "Si55–H79": 1.79, "Co81–C82": 2.88}, "stiff_vibrations_per_cm": [1368, 1406, 1836, 2157, 3172, 3197, 3213], "bonded_neighbours_Å": {"Si55": "H79 1.79, Co81 2.38, Si54 2.41, Si47 2.42, Si42 2.44", "H79": "Co81 1.52, Si55 1.79", "Co81": "H79 1.52, C86 2.06, C94 2.08, C92 2.11, C96 2.12, C93 2.12, C95 2.12, C85 2.17, Si55 2.38", "C82": "H87 1.08, C83 1.39, C86 1.44"}, "loewdin_charges_e": {"Si55": 0.1, "H79": -0.09, "Co81": 0.88, "C82": -0.14, "mean of all atoms": 0.04}, "moments_muB": {"cell": 1.0, "Co81": 0.69, "C84": 0.17, "C82": 0.16}, "gap_eV": {"r²SCAN+rVV10": 1.39, "HSE06-D3(BJ)": 2.02}, "dipole_e_Å": 0.53, "other_bonds_since_the_reactants": "Si55–Co81 formed, and Co81–C83 and Co81–C84 parted"}, {"state": "saddle 2", "is": "a saddle", "energy_eV": 0.75, "lengths_Å": {"Si55–C82": 2.06, "Co81–H79": 1.51, "Si55–H79": 2.17, "Co81–C82": 2.83}, "angles_deg": {"H79–Si55–C82": 77, "Co81–C82–Si55": 72, "Si55–H79–Co81": 104, "C82–Co81–H79": 67}, "imaginary_wavenumber_per_cm": 100, "stiff_vibrations_per_cm": [1363, 1818, 2195, 3054, 3170, 3190], "bonded_neighbours_Å": {"Si55": "C82 2.06, Si47 2.39, Si42 2.39, Si54 2.48", "H79": "Co81 1.51", "Co81": "H79 1.51, C86 2.01, C92 2.08, C96 2.10, C94 2.11, C95 2.11, C85 2.12, C93 2.12", "C82": "H87 1.09, C83 1.46, C86 1.49, Si55 2.06"}, "loewdin_charges_e": {"Si55": 0.26, "H79": -0.2, "Co81": 0.89, "C82": -0.26, "mean of all atoms": 0.04}, "moments_muB": {"cell": 1.0, "Co81": 0.84}, "gap_eV": {"r²SCAN+rVV10": 1.4, "HSE06-D3(BJ)": 2.06}, "dipole_e_Å": 0.42, "other_bonds_since_the_reactants": "Co81–C83 and Co81–C84 parted"}, {"state": "the path's end", "is": "a minimum", "energy_eV": 0.51, "lengths_Å": {"Si55–C82": 1.93, "Co81–H79": 1.47, "Si55–H79": 3.79, "Co81–C82": 3.07}, "stiff_vibrations_per_cm": [1368, 2005, 2182, 2926, 3162, 3193], "bonded_neighbours_Å": {"Si55": "C82 1.93, Si42 2.36, Si47 2.37, Si54 2.42", "H79": "Co81 1.47", "Co81": "H79 1.47, C86 2.02, C85 2.04, C92 2.06, C93 2.10, C96 2.14, C94 2.16, C95 2.16", "C82": "H87 1.10, C83 1.49, C86 1.52, Si55 1.93"}, "loewdin_charges_e": {"Si55": 0.33, "H79": -0.2, "Co81": 0.9, "C82": -0.32, "mean of all atoms": 0.04}, "moments_muB": {"cell": 1.0, "Co81": 0.96}, "gap_eV": {"r²SCAN+rVV10": 1.51, "HSE06-D3(BJ)": 2.1}, "dipole_e_Å": 0.22, "other_bonds_since_the_reactants": "Co81–C83 and Co81–C84 parted"}, {"state": "the surface after the step", "is": "a minimum", "lengths_Å": {"Si55–C82": 1.94}, "stiff_vibrations_per_cm": [1308, 1368, 2178, 3054, 3233, 3236], "bonded_neighbours_Å": {"Si55": "C82 1.94, Si42 2.37, Si47 2.37, Si54 2.41", "C82": "H87 1.09, C83 1.48, C86 1.48, Si55 1.94"}, "loewdin_charges_e": {"Si55": 0.36, "C82": -0.31, "mean of all atoms": 0.04}, "gap_eV": {"r²SCAN+rVV10": 1.67, "HSE06-D3(BJ)": 2.1}, "band_edges_from_the_vacuum_eV": {"r²SCAN+rVV10": {"highest_filled": -5.12, "lowest_empty": -3.45}, "HSE06-D3(BJ)": {"highest_filled": -5.38, "lowest_empty": -3.28}}, "dipole_e_Å": 0.11}, {"state": "the leaving gas", "is": "a molecule of CoC₅H₆", "lengths_Å": {"Co81–H79": 1.54}, "stiff_vibrations_per_cm": [1884], "bonded_neighbours_Å": {"H79": "Co81 1.54", "Co81": "H79 1.54, C96 2.14, C95 2.14, C94 2.22, C92 2.22, C93 2.27"}, "loewdin_charges_e": {"H79": -0.36, "Co81": 0.99, "mean of all atoms": 0.05}, "moments_muB": {"molecule": 3.0, "Co81": 2.68}, "homo_lumo_gap_eV": {"r²SCAN+rVV10": 1.95, "HSE06-D3(BJ)": 3.7}}]}, "structures": {"about": "Positions in Å of the reacting groups and the atoms that hold them, with the vacuum along +z. The slab is periodic in its plane, so two bonded atoms may be printed a cell apart. The minima and saddles are r²SCAN+rVV10's.", "the path's start": "Si42 6.87 9.44 13.73; Si47 9.60 12.16 13.71; Si54 10.37 8.66 14.94; Si55 8.68 10.37 14.93; H79 8.32 10.77 16.32; Co81 6.56 9.82 19.07; C82 4.61 10.15 18.36; C83 5.60 10.79 17.54; C84 6.28 11.77 18.32; C85 5.81 11.64 19.64; C86 4.76 10.66 19.66; H87 3.94 9.37 18.04; H88 5.77 10.59 16.49; H89 7.08 12.41 17.98; H90 6.16 12.20 20.50; H91 4.20 10.35 20.53; C92 8.62 9.34 19.05; C93 8.09 9.33 20.36; C94 7.06 8.33 20.42; C95 6.93 7.75 19.14; C96 7.85 8.43 18.28; H97 9.40 9.99 18.68; H98 8.41 9.95 21.19; H99 6.47 8.08 21.30; H100 6.22 7.00 18.84; H101 7.98 8.24 17.22", "saddle 1": "Si42 6.91 9.43 13.79; Si47 9.59 12.12 13.75; Si54 10.48 8.55 14.86; Si55 8.79 10.24 14.98; H79 8.80 10.65 16.45; Co81 7.83 10.42 17.93; C82 5.89 11.30 16.60; C83 6.77 12.22 15.99; C84 7.50 12.89 16.97; C85 7.08 12.39 18.24; C86 6.04 11.43 18.00; H87 5.19 10.64 16.10; H88 6.92 12.32 14.92; H89 8.29 13.61 16.81; H90 7.36 12.80 19.20; H91 5.38 11.00 18.75; C92 9.62 9.39 18.55; C93 9.10 10.17 19.59; C94 7.75 9.72 19.83; C95 7.48 8.62 18.97; C96 8.61 8.45 18.14; H97 10.59 9.51 18.09; H98 9.59 10.98 20.09; H99 7.08 10.13 20.57; H100 6.56 8.06 18.91; H101 8.71 7.72 17.35", "saddle 2": "Si42 6.92 9.44 13.73; Si47 9.59 12.11 13.74; Si54 10.36 8.70 14.95; Si55 8.59 10.44 15.12; H79 9.48 10.49 17.11; Co81 8.47 9.77 17.97; C82 7.30 11.64 16.19; C83 8.02 12.82 16.64; C84 8.21 12.76 17.98; C85 7.54 11.60 18.51; C86 6.91 10.92 17.44; H87 6.53 11.76 15.43; H88 8.43 13.57 15.97; H89 8.79 13.46 18.57; H90 7.31 11.47 19.56; H91 6.01 10.32 17.51; C92 9.90 8.57 18.89; C93 9.13 9.21 19.90; C94 7.78 8.82 19.72; C95 7.71 7.91 18.63; C96 9.02 7.75 18.12; H97 10.96 8.69 18.72; H98 9.51 9.91 20.63; H99 6.94 9.17 20.30; H100 6.82 7.43 18.25; H101 9.31 7.12 17.29", "the path's end": "Si42 6.89 9.43 13.71; Si47 9.58 12.15 13.74; Si54 10.35 8.70 14.96; Si55 8.62 10.38 15.00; H79 10.40 9.99 18.32; Co81 9.30 9.03 18.49; C82 7.82 10.99 16.65; C83 8.47 12.18 17.27; C84 8.67 11.98 18.58; C85 8.18 10.66 18.97; C86 7.68 10.01 17.80; H87 6.81 11.24 16.29; H88 8.75 13.06 16.70; H89 9.14 12.68 19.26; H90 7.84 10.47 19.98; H91 6.84 9.33 17.81; C92 10.64 7.58 19.10; C93 9.99 8.12 20.27; C94 8.62 7.84 20.16; C95 8.40 7.11 18.95; C96 9.65 6.92 18.32; H97 11.70 7.63 18.89; H98 10.47 8.68 21.06; H99 7.85 8.15 20.85; H100 7.45 6.76 18.58; H101 9.82 6.42 17.39"}, "notes_on_the_results": {"doubts": ["The total spin changes between the path's end and the products apart. The crossing between the spin states wasn't calculated, and may lie higher or slow the step."]}, "run_times": ["search for the step's paths with the learned potential PET-MAD and D3(BJ) (101 atoms): 3,049 s on 16 vCPUs (Intel Xeon).", "first guesses at the step's saddles with the learned potential PET-MAD and D3(BJ) (101 atoms): 238 s on 16 vCPUs (Intel Xeon).", "searches for saddles and their ends with a learned potential, and not DFT, 3 runs (101 atoms): 11 to 243 s each on one shared H100.", "turning groups about their bonds, with no energies: 2 s on 4 vCPUs (AMD EPYC).", "relaxations with a learned potential, and not DFT, 2 runs (89 to 101 atoms): 23 to 40 s each on one shared H100.", "checks of the proposed structures with the learned potential PET-MAD and D3(BJ), 2 runs (101 atoms): 65 to 546 s each on 8 vCPUs (AMD EPYC, Intel Xeon).", "r²SCAN+rVV10 relaxation in our DFT code, with the learned potential PET-MAD choosing the steps, 10 runs (80 to 101 atoms): 33 to 1,150 s each on 16 vCPUs (AMD EPYC, Intel Xeon).", "r²SCAN+rVV10 single point in our DFT code, with a search for lower electronic states, 16 runs (80 to 101 atoms): 61 to 1,324 s each on 16 vCPUs (AMD EPYC, Intel Xeon, Intel Xeon 6975P-C).", "r²SCAN+rVV10 relaxation of a molecule in our DFT code, with the learned potential PET-MAD choosing the steps (21 atoms): 68 s on 16 vCPUs (AMD EPYC).", "r²SCAN+rVV10 single point of a molecule in our DFT code, with a search for lower electronic states (21 atoms): 27 s on 16 vCPUs (AMD EPYC).", "r²SCAN+rVV10 search for saddles and their ends in our DFT code, with the learned potential PET-MAD choosing the steps (101 atoms): 13,679 s on 16 vCPUs (Intel Xeon).", "search for the lowest product with the learned potential PET-MAD and D3(BJ) (101 atoms): 300 s on 16 vCPUs (AMD EPYC).", "r²SCAN+rVV10 relaxation of a molecule in our DFT code, with the learned potential PET-MAD choosing the steps (12 atoms): 291 s on 8 vCPUs (AMD EPYC).", "r²SCAN+rVV10 single point of a molecule in our DFT code, with a search for lower electronic states (12 atoms): 104 s on 8 vCPUs (AMD EPYC).", "rev-vdW-DF2 single point in our DFT code, with a search for lower electronic states, 3 runs (80 to 101 atoms): 32 to 79 s each on 16 vCPUs (AMD EPYC).", "RPBE single point in our DFT code, with a search for lower electronic states, 3 runs (80 to 101 atoms): 24 to 93 s each on 16 vCPUs (AMD EPYC).", "HSE06-D3(BJ) single point in our DFT code, with a search for lower electronic states, 2 runs (89 to 101 atoms): 16 to 26 s each on one H100.", "ωB97M-V single point in our DFT code, with a search for lower electronic states, 2 runs (89 to 101 atoms): 40 to 102 s each on one H100.", "rev-vdW-DF2 single point of a molecule in our DFT code, with a search for lower electronic states (21 atoms): 26 s on 16 vCPUs (AMD EPYC).", "RPBE single point of a molecule in our DFT code, with a search for lower electronic states (21 atoms): 19 s on 16 vCPUs (AMD EPYC).", "HSE06-D3(BJ) single point of a molecule in our DFT code, with a search for lower electronic states (21 atoms): 13 s on one H200.", "rev-vdW-DF2 single point of a molecule in our DFT code, with a search for lower electronic states (12 atoms): 40 s on 8 vCPUs (AMD EPYC).", "RPBE single point of a molecule in our DFT code, with a search for lower electronic states (12 atoms): 21 s on 8 vCPUs (AMD EPYC).", "HSE06-D3(BJ) single point of a molecule in our DFT code, with a search for lower electronic states (12 atoms): 14 s on one H100.", "HSE06-D3(BJ) single point in our DFT code, with a search for lower electronic states (80 atoms): 20 s on one H200.", "rev-vdW-DF2 single points on 5 structures in our DFT code, with a search for lower electronic states (101 atoms): 423 s on 16 vCPUs (AMD EPYC).", "RPBE single points on 5 structures in our DFT code, with a search for lower electronic states (101 atoms): 458 s on 16 vCPUs (AMD EPYC).", "HSE06-D3(BJ) single points on 5 structures in our DFT code, with a search for lower electronic states (101 atoms): 126 s on one H100.", "r²SCAN+rVV10 force constants by finite differences in our DFT code, 8 runs (21 to 101 atoms): 232 to 2,847 s each on 16 vCPUs (AMD EPYC, Intel Xeon).", "r²SCAN+rVV10 force constants by finite differences in our DFT code (12 atoms): 170 s on 8 vCPUs (AMD EPYC).", "single points of a molecule or a capped cluster in HSE06-D3(BJ), ωB97M-V, r²SCAN+rVV10, in a triple-zeta basis, in our DFT code, 7 runs (14 to 35 atoms): 13 to 519 s each on 8 vCPUs (AMD EPYC, Intel Xeon)."]}